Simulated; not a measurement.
{"formula": "Na3AlS3", "space_group": "P2_1/c", "property": "surface energy and band edges", "of": {"face": "(0 0 1)", "termination": "S, with Na at 0.19 Å beneath it as cut"}, "method": {"name": "r²SCAN on a slab, with HSE06 for the band edges that are marked so", "program": "dft", "known_error": "In our tests on ten faces, ionisation energies were on average 0.4 eV off in HSE06 and 0.8 in r²SCAN, and up to 1.1 and 1.7 too low (MgO), and seven faces' affinities 0.3 and 0.4 eV off on average, and up to 0.9 and 1.2; the surface energy is untested."}, "notes": ["The band edges are the crystal's own, and leave out the face's states in the gap.", "The cut breaks 20.4 Na–S (2.76 to 3.53 Å) bonds per nm², for the two new faces together.", "The slab is bare and stoichiometric. A learned potential (PET-OMat) chose its cut and starting positions, from which r²SCAN relaxed it, with its middle held. A reconstruction may have been missed.", "The remaining notes are on the crystal's structure and ground state.", "The gap in r²SCAN is typically 20 to 30% too narrow, by our tests."], "structure": {"cell": {"a": 7.156, "b": 6.866, "c": 14.49, "beta": 119.14}, "sites": [["Na", "4e", 0.0678, 0.0347, 0.2904], ["Na", "4e", 0.2689, 0.5091, 0.6136], ["Na", "4e", 0.3035, 0.0093, 0.6002], ["Al", "4e", 0.3366, 0.6384, 0.4192], ["S", "4e", 0.0542, 0.7476, 0.9263], ["S", "4e", 0.3438, 0.7362, 0.2752], ["S", "4e", 0.3528, 0.1963, 0.9307]], "relaxed_in": "r²SCAN", "starting_structure": "a calculated one from the Materials Cloud three-dimensional crystals database, as copied in the data set Massive Atomic Diversity", "slab": {"atoms": 56, "thickness_A": 25.3, "surface_cell": {"a": 6.87, "b": 7.16, "gamma": 90.0}}}, "values": {"surface_energy_J_per_m2": 0.35, "ionisation_energy_eV": 5.33, "electron_affinity_eV": 1.5, "ionisation_energy_hse06_eV": 5.74, "electron_affinity_hse06_eV": 1.52, "gap_at_face_eV": 3.49, "filled_surface_states_above_valence_top_eV": 0.2, "empty_surface_states_below_conduction_bottom_eV": 0.14, "tensile_surface_stress_averaged_over_directions_N_per_m": 0.1, "outer_atoms_move_out_from_slab_middle_A": {"S": -0.09}}, "ground_state": {"method": "r²SCAN", "program": "dft", "energy_above_hull_meV_per_atom": 0, "magnetic_order": "none"}, "run_times": {"this_property": ["The learned potential PET-OMat, first guess at the structure, which DFT may not use (28 atoms): 11 s on 4 vCPUs (AMD EPYC).", "The learned potential PET-OMat, screening and relaxations of candidate slabs, 3 runs (at most 128 atoms): from 54 s (1 face) to 14 min (13 faces) on 16 vCPUs (AMD EPYC), summing to 18 min.", "r²SCAN relaxation in a fixed cell, 8 runs (cell with vacuum): from 17 s (28 atoms, 9 k-points, 5 steps) to 52 s (56 atoms, 6 k-points, 9 steps) on 16 vCPUs (AMD EPYC), summing to 4.9 min.", "r²SCAN single point, 7 runs (cell with vacuum): from 16 s (56 atoms, 6 k-points) to 39 s (84 atoms, 6 k-points) on 16 vCPUs (AMD EPYC), summing to 3.0 min.", "r²SCAN single point, 8 runs: from 18 s (28 atoms, 18 k-points) to 44 s (56 atoms, 2 k-points, cell with vacuum) on 4 vCPUs (AMD EPYC), summing to 4.2 min.", "r²SCAN single point with band energies, 4 runs (cell with vacuum): from 43 s (56 atoms, 9 k-points, bands at 16 k-points) to 83 s (84 atoms, 6 k-points, bands at 14 k-points) on 16 vCPUs (AMD EPYC), summing to 4.2 min.", "r²SCAN single point with band energies, 2 runs (28 atoms, bands at 1 k-point): 13 s (8 k-points) and 15 s (12 k-points) on 4 vCPUs (AMD EPYC).", "HSE06 single point with band energies (28 atoms, 8 k-points, bands at 3 k-points): 22 s on 16 vCPUs (AMD EPYC).", "HSE06 single point, 4 runs (cell with vacuum): from 28 s (28 atoms, 4 k-points) to 52 s (56 atoms, 2 k-points) on 16 vCPUs (AMD EPYC), summing to 2.9 min.", "Together these used 9.2 vCPU-hours.", "These runs were for 4 cuts of its faces together."]}}